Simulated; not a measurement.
{"formula": "WMo2Se6", "space_group": "P3m1", "property": "Seebeck coefficient against doping and temperature", "of": {"carriers": "holes"}, "method": {"name": "Boltzmann equation at a constant relaxation time, on r²SCAN's bands with spin–orbit coupling and without rVV10", "program": "The DFT code and BoltzTraP2 26.3.1", "known_error": "In our only tests with gaps over 1 eV in r²SCAN, on three oxides and TiCoSb, whose gaps reach 2.2 eV, it fell short of all 14 measured coefficients, typically by a third. Our checks add no k-points between the lines that a note describes, so a value can occasionally be off by several times what they show, above all where many bands cross near an edge, as in a supercell."}, "notes": ["Each mass is that of one parabolic band with as many holes and the same conductivity or Seebeck coefficient. Those are of the holes alone, and count the undoped crystal's own among them.", "The values without an axis are for grains of all orientations side by side.", "While one sign of carrier conducts, the coefficient depends on how the relaxation time changes with energy, and not on its length. The second set of values has scattering in proportion to the density of states, which in doped crystals missed measurements by more, nearly always falling short, and sometimes had the wrong sign.", "Doping only moves the Fermi level in the static crystal's bands, which is crude at 10²¹ per cm³. Phonon drag and polarons are left out, and whether the crystal can be so doped or so heated isn't calculated."], "caution": "Some of these results are doubtful; see the notes after them.", "structure": {"cell": {"a": 3.303, "c": 20.275}, "sites": [["W", "1a", 0, 0, 0], ["Mo", "1a", 0, 0, 0.3535], ["Mo", "1b", "1/3", "2/3", 0.6765], ["Se", "1a", 0, 0, 0.5947], ["Se", "1a", 0, 0, 0.7583], ["Se", "1b", "1/3", "2/3", 0.0821], ["Se", "1b", "1/3", "2/3", 0.2718], ["Se", "1b", "1/3", "2/3", 0.4353], ["Se", "1b", "1/3", "2/3", 0.9179]], "relaxed_in": "r²SCAN+rVV10", "starting_structure": "a calculated one from the Alexandria database"}, "values": {"net_doping_per_cm3": [1e+18, 1e+19, 1e+20, 1e+21], "seebeck_coefficient_microvolt_per_K": {"300 K": [483, 288, 118, 35], "600 K": [576, 379, 192, 70], "900 K": [478, 437, 248, 107]}, "seebeck_coefficient_with_scattering_by_density_of_states_microvolt_per_K": {"300 K": [425, 231, 84, -3], "600 K": [525, 329, 148, 11], "900 K": [531, 380, 190, 32]}, "seebeck_coefficient_by_axis_microvolt_per_K": {"a": {"300 K": [482, 287, 120, 35], "600 K": [576, 378, 191, 71], "900 K": [489, 436, 246, 107]}, "c": {"300 K": [517, 313, 86, 34], "600 K": [599, 402, 223, 57], "900 K": [248, 472, 291, 96]}}, "conductivity_over_relaxation_time_1e18_per_ohm_m_s": {"300 K": [0.04, 0.39, 3.3, 24], "600 K": [0.032, 0.32, 3.0, 23], "900 K": [0.036, 0.28, 2.7, 22]}, "conductivity_over_relaxation_time_by_axis_1e18_per_ohm_m_s": {"a": {"300 K": [0.059, 0.57, 4.8, 32], "600 K": [0.047, 0.47, 4.3, 32], "900 K": [0.051, 0.41, 3.9, 31]}, "c": {"300 K": [0.0035, 0.036, 0.34, 6.8], "600 K": [0.0032, 0.032, 0.3, 4.9], "900 K": [0.0051, 0.033, 0.33, 3.9]}}, "undoped_seebeck_coefficient_microvolt_per_K": {"600 K": -33, "900 K": -13}, "undoped_seebeck_coefficient_with_scattering_by_density_of_states_microvolt_per_K": {"600 K": 544, "900 K": 398}, "undoped_seebeck_coefficient_by_axis_microvolt_per_K": {"a": {"600 K": 41, "900 K": 24}, "c": {"600 K": -711, "900 K": -419}}, "undoped_conductivity_over_relaxation_time_1e18_per_ohm_m_s": {"600 K": 0.00043, "900 K": 0.021}, "undoped_conductivity_over_relaxation_time_by_axis_1e18_per_ohm_m_s": {"a": {"600 K": 0.00059, "900 K": 0.029}, "c": {"600 K": 0.00013, "900 K": 0.0053}}, "undoped_carriers_of_each_sign_per_cm3": {"600 K": 6900000000000000.0, "900 K": 3.9e+17}, "fermi_level_below_the_valence_band_top_eV": {"300 K": [-0.09, -0.02, 0.06, 0.31], "600 K": [-0.23, -0.11, 0.03, 0.3], "900 K": [-0.38, -0.21, -0.02, 0.27]}, "conductivity_mass_in_electron_masses": {"300 K": [0.7, 0.72, 0.85, 1.2], "600 K": [0.87, 0.88, 0.94, 1.2], "900 K": [0.99, 0.99, 1.0, 1.3]}, "seebeck_mass_in_electron_masses": {"300 K": [0.92, 0.93, 0.96, 1.2], "600 K": [0.95, 0.95, 0.97, 1.2], "900 K": [1.0, 1.0, 1.0, 1.3]}, "highest_power_factor_over_relaxation_time_1e10_W_per_m_K2_s": {"300 K": 4.9, "600 K": 12, "900 K": 25}, "doping_at_that_power_factor_per_cm3": {"300 K": 6e+19, "600 K": 2e+20, "900 K": 1e+21}, "seebeck_coefficient_at_that_power_factor_microvolt_per_K": {"300 K": 154, "600 K": 146, "900 K": 107}, "gap_of_these_bands_eV": 1.03}, "ground_state": {"method": "r²SCAN+rVV10", "program": "dft", "energy_above_hull_meV_per_atom": 9, "magnetic_order": "none"}, "notes_on_the_results": {"notes": ["The undoped crystal's own electrons and holes change the coefficient by 10 μV/K or more up to 10¹⁸ per cm³ at 900 K, and the second set's often at heavier doping and lower temperature too. Those values hang on the gap, and on giving electrons and holes the same relaxation time. r²SCAN usually makes a gap too narrow. HSE06 gives these bands a gap of 1.30 eV.", "The bands have a gap of 1.03 eV, against a gap of 1.10 eV without spin–orbit coupling.", "The sums count the calculated bands' states within 1.2 eV of the band edges, with BoltzTraP2's limit on the Fermi function's argument (fd._FD_XMAX) set to 60. For the second set, our script finds the mean squared velocity at each energy in bins of 0.005 meV, on up to eight randomly shifted k-meshes.", "BoltzTraP2 interpolated the bands from 474 k-points that symmetry leaves distinct, and misses further points near the edges by about 1 meV. The crystal's lattice planes lie up to 20.3 Å apart, so each k-point near a band edge was put on a line of 16 across the zone, at right angles to those planes. As a check, the sums were repeated with lines of half as many, and with a Fourier series that is smoother from one line to the next, each time with other random shifts. That changes the given tables of Seebeck coefficients and conductivities by 2% or less, with a coefficient's size taken as at least 86 μV/K and at most 500.", "The undoped values hang on the gap, and the coefficient above all on the assumption that electrons and holes have the same relaxation time. At 600 and 900 K the two sets disagree even in its sign, so the bands alone don't settle it. At 600 K they hold only for a perfect crystal, since a real one's defects can outnumber so few carriers. At 300 K so few carriers cross the gap that they aren't given.", "The highest power factor is sought among the dopings of 10¹⁷ to 10²¹ per cm³ that give the coefficient the carriers' own sign, and leave the Fermi level within 0.5 eV of the gap. At 900 K it is still rising at one of those limits.", "The remaining notes are on the crystal's structure and ground state.", "At its size, the gap in r²SCAN+rVV10 is typically 20 to 40% too narrow, by our tests, and can be under half the real one."]}, "run_times": {"this_property": ["r²SCAN single point, 2 runs (9 atoms): 16 s (98 k-points) and 16 s (242 k-points) on 4 vCPUs (AMD EPYC).", "r²SCAN single point with band energies, 2 runs (9 atoms, 98 k-points): 14 s (bands at 20 k-points) and 17 s (bands at 47 k-points) on 4 vCPUs (AMD EPYC).", "r²SCAN+SOC single point with band energies, 3 runs (9 atoms, 98 k-points): from 15 s (bands at 23 k-points) to 36 s (bands at 88 k-points) on 16 vCPUs (AMD EPYC), summing to 68 s.", "r²SCAN+SOC single point with band energies, 2 runs (9 atoms, 98 k-points): 5.2 min (bands at 185 k-points) and 7.9 min (bands at 184 k-points) on 4 vCPUs (Intel Xeon).", "BoltzTraP2, band interpolation and Boltzmann transport, 3 runs (9 atoms, 20 bands): from 26 s (242 irreducible k-points) to 62 s (474 irreducible k-points) on 4 vCPUs (AMD EPYC), summing to 2.3 min.", "Together these used 84 vCPU-minutes."]}}